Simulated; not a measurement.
{"material": "bilayer CdI₂O₆", "family": "bilayers of layered halides, oxides and other crystals", "design": {"layer": "CdI2O6"}, "joint": "bilayer CdI₂O₆", "method": "Two layers in vacuum, at 0 K, with their atoms and lattice relaxed in r²SCAN+rVV10 (PAW, 500 eV, and 700 eV for the lattice). They are also pressed up to 1.2 Å closer and relaxed again, and the lower minimum is kept. Stiffnesses are those between the layers' centres of mass, with each plane of atoms free to move as a whole, and that for shear is the mean of two directions. The parted layers keep the joint's lattice. Where a crystal has two unlike gaps that alternate, only one is calculated. Band gaps are found on a k-mesh, where any spin–orbit shift is r²SCAN's, and any shift to HSE06 is interpolated from a mesh that may be coarser. Energies and forces have no spin–orbit coupling or dipole correction. No other stacking, magnetic order or charge-density wave is sought.", "check_against_measurements": {"summary": "The gap was compared with those of 43 bulk crystals (Crystallography Open Database), 36 of them with halogens outermost. On the 40 that gave a value it was 0.02 Å too wide on average, and 0.11 Å off in a change between two of them, against 1.0 Å for predicting none. Only three had gaps under 2 Å, which came out about 0.16 Å too narrow, and without them the error is 0.09 Å against 0.46. All but one had at most 8 atoms in a layer's cell, as only half of the list does. The comparison leaves out hydroxides, which are unchecked, and five layers with pnictogens outermost that had been compared earlier, one of which was 1.1 Å wider than its bulk crystal. The stiffnesses were compared with 13 crystals' each, nearly all from a bulk crystal's elastic constants or vibrations, which needn't be a bilayer's. A change in the shear stiffness was off by a factor of 2.3, against 2.7 for predicting none, and one in the normal stiffness by a factor of 2.6, which is no better than predicting none. Without that same pnictogen the factors are 1.5 and 1.9. The work of separation is unchecked.", "properties": {"gap between the layers": {"bar": "met", "least_change_taken_as_resolved": "0.35 Å"}}, "failed": {"normal stiffness": "an error in a change of 0.96 in the logarithm, against a bar of 0.25 and 0.88 for predicting no change"}}, "start": "The layers began as they lie in a measured crystal, of space group 19 (the Crystallography Open Database's entry 2106238; Bach and Küppers, Acta Crystallographica B 34, 263, 1978). Their gap began at 1.44 Å. Once relaxed, they were pressed 0.8 Å closer and relaxed again, which led to the same energy, within 0.002 J/m².", "spins": "The calculation has no spin polarisation.", "k_mesh": [10, 9], "values": {"normal_stiffness_GPa_per_nm": 106.5, "breathing_mode_per_cm": 31.6, "breathing_mode_share_of_rigid_motion": 0.63, "shear_stiffness_GPa_per_nm": 42.9, "shear_modes_per_cm": [20.3, 21.4], "gap_between_outermost_nuclei_angstrom": 1.386, "nearest_atoms": "O–I", "nearest_distance_angstrom": 2.65, "work_of_separation_J_per_m2": 0.897, "rigid_pull_angstrom_and_J_per_m2": [[-0.3605, 0.2017], [-0.1805, 0.0422], [-0.0005, 0.0], [0.1795, 0.0294], [0.3595, 0.0993], [0.5395, 0.1888], [0.7195, 0.2845], [0.8995, 0.3782], [1.0795, 0.4652]], "one_layer_as_it_lies_in_the_joint": {"method": "HSE06 plus r²SCAN's spin–orbit shift", "band_gap_eV": 4.74}, "bilayer": {"method": "HSE06 plus r²SCAN's spin–orbit shift", "band_gap_eV": 4.73}}, "structure_before_relaxing": {"lattice_angstrom": [[5.582, 0.0, 0.0], [0.0, 5.856, 0.0], [0.0, 0.0, 30.24]], "symbols": ["Cd", "O", "O", "O", "I", "O", "O", "O", "I", "O", "Cd", "I", "O", "O", "O", "O", "I", "O", "Cd", "O", "O", "I", "O", "O", "O", "O", "I", "O", "Cd", "I", "O", "O", "O", "O", "O", "I"], "positions_angstrom": [[4.426, 4.849, 12.386], [4.017, 1.072, 11.595], [0.255, 5.257, 10.494], [2.558, 5.737, 13.635], [2.628, 2.126, 12.106], [5.479, 5.665, 14.388], [3.388, 2.895, 13.57], [3.046, 3.527, 11.011], [1.371, 4.602, 14.398], [0.756, 3.693, 12.934], [1.635, 3.935, 9.119], [5.419, 0.802, 9.399], [5.349, 3.047, 7.87], [0.597, 0.033, 7.935], [1.226, 1.856, 9.91], [2.688, 3.119, 7.117], [4.162, 4.182, 7.107], [3.547, 5.091, 8.57], [3.947, 1.007, 21.121], [2.035, 2.163, 21.67], [4.985, 2.961, 22.305], [1.42, 1.254, 23.133], [2.894, 0.191, 23.123], [5.327, 2.329, 19.746], [4.356, 4.784, 20.33], [2.536, 0.599, 19.229], [0.163, 3.73, 20.841], [0.233, 0.119, 22.37], [1.156, 1.921, 17.854], [2.954, 5.054, 18.134], [4.826, 0.765, 17.306], [2.194, 5.823, 16.67], [0.103, 2.737, 15.852], [1.565, 4.0, 18.645], [3.024, 2.809, 16.605], [4.211, 1.674, 15.842]], "layer": [0, 0, 0, 0, 0, 0, 0, 0, 0, 0, 0, 0, 0, 0, 0, 0, 0, 0, 1, 1, 1, 1, 1, 1, 1, 1, 1, 1, 1, 1, 1, 1, 1, 1, 1, 1]}, "structure": {"lattice_angstrom": [[5.5568, 0.0, 0.0], [0.0, 5.8724, 0.0], [0.0, 0.0, 30.24]], "symbols": ["Cd", "O", "O", "O", "I", "O", "O", "O", "I", "O", "Cd", "I", "O", "O", "O", "O", "I", "O", "Cd", "O", "O", "I", "O", "O", "O", "O", "I", "O", "Cd", "I", "O", "O", "O", "O", "O", "I"], "positions_angstrom": [[4.392, 4.851, 12.433], [4.043, 1.101, 11.674], [0.26, 5.258, 10.574], [2.518, 5.714, 13.603], [2.593, 2.113, 12.152], [5.451, 5.617, 14.421], [3.363, 2.91, 13.626], [3.033, 3.536, 11.077], [1.372, 4.553, 14.427], [0.759, 3.642, 12.948], [1.595, 3.929, 9.215], [5.399, 0.804, 9.483], [5.261, 3.104, 8.084], [0.505, -0.035, 7.996], [1.325, 1.789, 9.927], [2.655, 3.262, 7.174], [4.133, 4.283, 7.301], [3.473, 5.228, 8.721], [3.962, 0.993, 21.026], [2.084, 2.292, 21.52], [5.052, 2.901, 22.244], [1.423, 1.347, 22.94], [2.902, 0.326, 23.066], [5.297, 2.322, 19.666], [4.231, 4.725, 20.313], [2.524, 0.6, 19.164], [0.158, 3.74, 20.758], [0.296, 0.167, 22.157], [1.165, 1.915, 17.808], [2.964, 5.049, 18.088], [4.798, 0.706, 17.292], [2.194, 5.846, 16.614], [0.106, 2.681, 15.82], [1.514, 4.037, 18.566], [3.038, 2.777, 16.637], [4.184, 1.617, 15.813]], "layer": [0, 0, 0, 0, 0, 0, 0, 0, 0, 0, 0, 0, 0, 0, 0, 0, 0, 0, 1, 1, 1, 1, 1, 1, 1, 1, 1, 1, 1, 1, 1, 1, 1, 1, 1, 1]}, "run_times": ["r²SCAN+rVV10 relaxation of the lattice in the DFT code, 2 runs (36 atoms): 1,429 to 1,705 s each on 16 vCPUs (AMD EPYC).", "r²SCAN+rVV10 relaxation, 3 runs (18 to 36 atoms): 67 to 766 s each on 16 vCPUs (AMD EPYC, Intel Xeon).", "r²SCAN+rVV10 single points, 40 runs (36 atoms): 344 to 969 s each on 16 vCPUs (AMD EPYC).", "r²SCAN+rVV10 band edges, 4 runs (18 to 36 atoms): 13 to 64 s each on 16 vCPUs (AMD EPYC).", "r²SCAN spin–orbit band edges, 2 runs (18 to 36 atoms): 85 to 236 s each on 60 vCPUs (AMD EPYC).", "HSE06 band edges, 2 runs (18 to 36 atoms): 198 to 212 s each on 16 vCPUs (AMD EPYC)."]}